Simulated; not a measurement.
{"formula": "MnTi2NbO8", "space_group": "Cmmm", "property": "electric field gradients and quadrupole couplings", "method": {"name": "r²SCAN+U (U = 1.7 eV on Mn and 1.4 eV on Ti)", "program": "dft", "known_error": "In our tests on 74 crystals, none a known magnet or with a U, 83 quadrupole couplings lay typically 10% from the measured ones, but small ones can be far off, and in four salts with nearly degenerate d orbitals Fe's Mössbauer splittings were mostly 1.6 to 3 times too large."}, "notes": ["The gradients are for atoms at rest. Vzz is the tensor's principal value of largest size. A coupling is the size of eQVzz/h, for the isotope's tabulated quadrupole moment Q (Stone, IAEA, INDC(NDS)-0833, 2021). A site's number counts its element's sites in the structure's order.", "The gradients are those of the magnetic state, whose order, uneven filling of the orbitals or slight distortion can give a site a gradient or an asymmetry that the structure's symmetry forbids. Where it makes a site's atoms differ, the largest is given. An NQR line leaves out the hyperfine field of that order, which would split it.", "The remaining notes are on the crystal's structure and ground state.", "In our tests on oxides, the gap in r²SCAN with a U missed measured ones by 0.5 eV on average, and was about as often too wide as too narrow.", "r²SCAN+U can choose the wrong magnetic order, or give one to a crystal that really has none."], "caution": "Some of these results are doubtful; see the notes after them.", "values": {"sites": {"Mn": {"Vzz_1e21_V_per_m2": -7.93, "asymmetry": 0.28, "isotope": "55Mn", "quadrupole_coupling_size_MHz": 63.3, "highest_NQR_line_MHz": 18.7}, "Ti": {"Vzz_1e21_V_per_m2": -3.43, "asymmetry": 0.86, "isotope": "49Ti", "quadrupole_coupling_size_MHz": 20.5, "highest_NQR_line_MHz": 4.04}, "Nb": {"Vzz_1e21_V_per_m2": -8.0, "asymmetry": 0.03, "Vzz_axis": "along c", "isotope": "93Nb", "quadrupole_coupling_size_MHz": 61.9, "highest_NQR_line_MHz": 10.3}, "O1": {"Vzz_1e21_V_per_m2": -2.43, "asymmetry": 0.9, "isotope": "17O", "quadrupole_coupling_size_MHz": 1.51, "highest_NQR_line_MHz": 0.405}, "O2": {"Vzz_1e21_V_per_m2": -2.32, "asymmetry": 0.8, "isotope": "17O", "quadrupole_coupling_size_MHz": 1.44, "highest_NQR_line_MHz": 0.393}, "O3": {"Vzz_1e21_V_per_m2": 5.53, "asymmetry": 0.53, "isotope": "17O", "quadrupole_coupling_size_MHz": 3.42, "highest_NQR_line_MHz": 0.978}}}, "structure": {"cell": {"a": 6.571, "b": 6.671, "c": 5.94}, "sites": [["Mn", "2a", 0, 0, 0], ["Ti", "4l", 0, 0.5, 0.2397], ["Nb", "2d", 0, 0, 0.5], ["O", "4i", 0, 0.3151, 0], ["O", "4j", 0, 0.3041, 0.5], ["O", "8o", 0.1953, 0, 0.2485]], "relaxed_in": "r²SCAN+U (U = 1.7 eV on Mn and 1.4 eV on Ti)", "starting_structure": "a calculated one from the Alexandria database"}, "ground_state": {"method": "r²SCAN+U", "program": "dft", "energy_above_hull_meV_per_atom": 21, "magnetic_order": "antiferromagnetic"}, "notes_on_the_results": {"notes": ["By Löwdin's projections, Nb's d orbitals hold 2.98 electrons, and dxy + dx²−y² − (dxz + dyz)/2 − dz² is +0.01, with z along the axis of Vzz. These counts move charge from anions to cations, so they compare only between sites with like neighbours, and to about 0.03 electron. A positive imbalance makes Vzz more positive, but uneven p orbitals, which aren't counted, often outweigh it.", "Where the asymmetry is near 1, Vzz's sign and axis say little.", "The remaining notes are on the crystal's structure and ground state.", "The electrons with a U may settle in several states, and this is the lowest that a search found in this cell."]}, "run_times": {"this_property": ["r²SCAN+U single point with electric field gradients (24 atoms, 144 k-points, spin-polarised): 27 s on 16 vCPUs (AMD EPYC).", "r²SCAN+U single point (24 atoms, 144 k-points, spin-polarised): 28 s on 16 vCPUs (AMD EPYC).", "Together these used 15 vCPU-minutes."]}}